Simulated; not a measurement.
{"material": "amorphous Ta₀.₇Ga₀.₃O₂.₂ on GaN", "family": "amorphous insulators on GaN and silicon carbide", "design": {"channel": "GaN", "host": "Ta", "guest": "Ga", "share": 0.3, "nitrogen": 0}, "what": "one periodic stack of amorphous Ta₀.₇Ga₀.₃O₂.₂ and GaN(0001), with two interfaces", "formula": "Ga130Ta24H18N120O84", "method": "Quenched from the melt with the learned potential PET-MAD, and partly relaxed in r²SCAN with the channel's inner planes held. The barriers use this stack's line-up, HSE06 edges for the channel, and dielectric-dependent PBE0 edges for the vibrating glass. The channel is two mirrored halves, whose backs are capped with hydrogen and face each other across a gap.", "check_against_measurements": {"summary": "Barriers for holes were compared with 18 photoemission values from three groups, mostly of simple oxides on GaN. A change of insulator within one group's values was 0.63 eV off, against 1.03 eV for predicting no change, but among the metal oxides alone it was hardly better than predicting no change. Barriers for electrons failed the same check (1.6 eV off, no better than no change), and oxynitrides, the interface's own dipole and the other properties are unchecked.", "properties": {"barrier for holes": {"bar": "missed, with an error in a change of 0.63 eV, where 0.5 was allowed and predicting no change gives 1.03", "least_change_taken_as_resolved": "0.65 eV"}}, "failed": {"barrier for electrons": "an error in a change of 1.63 eV, against a bar of 0.50 and 1.60 for predicting no change"}}, "known_limit": "Against 12 measured cases on GaN and SiC, ten of this method's conduction edges were within about 0.8 eV, as often high as low. MgO's was about 3 eV too low, and that of an oxide of Al and Ti 1.5 eV too high. So a change in the barrier for electrons between insulators was no better than predicting none.", "caveats": ["By our own rule, a cell is partly crystallised if its cations' strongest Bragg peak is over half a perfect crystal's. Glassy ones have 0.15 to 0.4 of it, and some lie between.", "The hybrid's gaps of these glasses can miss those of real films by about 2 eV either way. Silica's is 9.9 eV against a measured 8.9 (Afanas'ev and Stesmans, 2000), and MgO's barriers on GaN are 2.3 eV for holes and 0.1 for electrons, against a measured 1.2 and 2.8 (Supardan and colleagues, 2019)."], "against_photoemission": "This very pair wasn't compared. In the check's Ta₂O₅ on GaN, the insulator's conduction edge over the channel's valence edge is 0.78 eV above one group's measured value, and the barrier for holes is 0.44 eV above one group's measured value. This design may miss by another amount.", "quench_ps": 14.1, "partly_crystallised": false, "strongest_bragg_peak_of_the_cations": 0.404, "barriers_ev": {"electrons": 1.57, "holes": 1.33}, "r2scan_gap_at_one_k_point_ev": 2.199, "largest_force_left_ev_angstrom": 0.049, "structure_from_learned_potential": {"lattice_angstrom": [[9.567, 5.524, 0.0], [-9.567, 5.524, 0.0], [0.0, 0.0, 47.125]], "sites_fractional": [["Ga", 0.9999, 0.4994, 0.5955], ["Ga", 0.1706, 0.8351, 0.5941], ["Ga", 0.0008, 0.9978, 0.5948], ["Ga", 0.1703, 0.3327, 0.5962], ["Ga", 0.3329, 0.6653, 0.594], ["Ga", 0.3367, 0.167, 0.5942], ["Ga", 0.5001, 0.4975, 0.5934], ["Ga", 0.6664, 0.8289, 0.596], ["Ga", 0.5035, 0.0017, 0.5943], ["Ga", 0.6689, 0.3356, 0.5941], ["Ga", 0.84, 0.6698, 0.5969], ["Ga", 0.8391, 0.1667, 0.5954], ["N", 0.1678, 0.6661, 0.5814], ["N", 0.3363, 0.0013, 0.5812], ["N", 0.1676, 0.1656, 0.582], ["N", 0.3327, 0.4983, 0.5812], ["N", 0.5019, 0.833, 0.5821], ["N", 0.5009, 0.333, 0.5805], ["N", 0.6701, 0.6648, 0.5824], ["N", 0.8316, 0.9951, 0.5822], ["N", 0.6735, 0.1686, 0.5818], ["N", 0.8351, 0.5025, 0.5818], ["N", 0.0037, 0.8348, 0.5812], ["N", 0.0051, 0.3354, 0.5823], ["Ga", 0.1665, 0.6662, 0.5401], ["Ga", 0.3334, 0.0001, 0.54], ["Ga", 0.1667, 0.1667, 0.5404], ["Ga", 0.3325, 0.4992, 0.54], ["Ga", 0.5006, 0.8334, 0.5404], ["Ga", 0.5002, 0.3332, 0.5396], ["Ga", 0.6678, 0.6667, 0.5406], ["Ga", 0.8328, 0.9991, 0.5405], ["Ga", 0.668, 0.1672, 0.5403], ["Ga", 0.8338, 0.501, 0.5405], ["Ga", 0.0001, 0.8334, 0.5402], ["Ga", 0.0009, 0.3339, 0.5406], ["N", 0.0, 0.5, 0.5267], ["N", 0.1667, 0.8333, 0.5267], ["N", 0.0, 0.0, 0.5267], ["N", 0.1667, 0.3333, 0.5267], ["N", 0.3333, 0.6667, 0.5267], ["N", 0.3333, 0.1667, 0.5267], ["N", 0.5, 0.5, 0.5267], ["N", 0.6667, 0.8333, 0.5267], ["N", 0.5, 0.0, 0.5267], ["N", 0.6667, 0.3333, 0.5267], ["N", 0.8333, 0.6667, 0.5267], ["N", 0.8333, 0.1667, 0.5267], ["Ga", 0.0, 0.5, 0.4852], ["Ga", 0.1667, 0.8333, 0.4852], ["Ga", 0.0, 0.0, 0.4852], ["Ga", 0.1667, 0.3333, 0.4852], ["Ga", 0.3333, 0.6667, 0.4852], ["Ga", 0.3333, 0.1667, 0.4852], ["Ga", 0.5, 0.5, 0.4852], ["Ga", 0.6667, 0.8333, 0.4852], ["Ga", 0.5, 0.0, 0.4852], ["Ga", 0.6667, 0.3333, 0.4852], ["Ga", 0.8333, 0.6667, 0.4852], ["Ga", 0.8333, 0.1667, 0.4852], ["N", 0.1667, 0.6667, 0.4716], ["N", 0.3333, 1.0, 0.4716], ["N", 0.1667, 0.1667, 0.4716], ["N", 0.3333, 0.5, 0.4716], ["N", 0.5, 0.8333, 0.4716], ["N", 0.5, 0.3333, 0.4716], ["N", 0.6667, 0.6667, 0.4716], ["N", 0.8333, 1.0, 0.4716], ["N", 0.6667, 0.1667, 0.4716], ["N", 0.8333, 0.5, 0.4716], ["N", 0.0, 0.8333, 0.4716], ["N", 1.0, 0.3333, 0.4716], ["Ga", 0.1667, 0.6667, 0.43], ["Ga", 0.3333, 1.0, 0.43], ["Ga", 0.1667, 0.1667, 0.43], ["Ga", 0.3333, 0.5, 0.43], ["Ga", 0.5, 0.8333, 0.43], ["Ga", 0.5, 0.3333, 0.43], ["Ga", 0.6667, 0.6667, 0.43], ["Ga", 0.8333, 1.0, 0.43], ["Ga", 0.6667, 0.1667, 0.43], ["Ga", 0.8333, 0.5, 0.43], ["Ga", 0.0, 0.8333, 0.43], ["Ga", 1.0, 0.3333, 0.43], ["N", 0.0, 0.5, 0.4165], ["N", 0.1667, 0.8333, 0.4165], ["N", 0.0, 0.0, 0.4165], ["N", 0.1667, 0.3333, 0.4165], ["N", 0.3333, 0.6667, 0.4165], ["N", 0.3333, 0.1667, 0.4165], ["N", 0.5, 0.5, 0.4165], ["N", 0.6667, 0.8333, 0.4165], ["N", 0.5, 0.0, 0.4165], ["N", 0.6667, 0.3333, 0.4165], ["N", 0.8333, 0.6667, 0.4165], ["N", 0.8333, 0.1667, 0.4165], ["Ga", 0.0, 0.5, 0.3749], ["Ga", 0.1667, 0.8333, 0.3749], ["Ga", 0.0, 0.0, 0.3749], ["Ga", 0.1667, 0.3333, 0.3749], ["Ga", 0.3333, 0.6667, 0.3749], ["Ga", 0.3333, 0.1667, 0.3749], ["Ga", 0.5, 0.5, 0.3749], ["Ga", 0.6667, 0.8333, 0.3749], ["Ga", 0.5, 0.0, 0.3749], ["Ga", 0.6667, 0.3333, 0.3749], ["Ga", 0.8333, 0.6667, 0.3749], ["Ga", 0.8333, 0.1667, 0.3749], ["N", 0.1667, 0.6667, 0.3614], ["N", 0.3333, 1.0, 0.3614], ["N", 0.1667, 0.1667, 0.3614], ["N", 0.3333, 0.5, 0.3614], ["N", 0.5, 0.8333, 0.3614], ["N", 0.5, 0.3333, 0.3614], ["N", 0.6667, 0.6667, 0.3614], ["N", 0.8333, 1.0, 0.3614], ["N", 0.6667, 0.1667, 0.3614], ["N", 0.8333, 0.5, 0.3614], ["N", 0.0, 0.8333, 0.3614], ["N", 1.0, 0.3333, 0.3614], ["H", 0.3333, 1.0, 0.3397], ["H", 0.1667, 0.1667, 0.3397], ["H", 0.3333, 0.5, 0.3397], ["H", 0.5, 0.8333, 0.3397], ["H", 0.6667, 0.6667, 0.3397], ["H", 0.6667, 0.1667, 0.3397], ["H", 0.8333, 0.5, 0.3397], ["H", 0.0, 0.8333, 0.3397], ["H", 1.0, 0.3333, 0.3397], ["Ga", 0.9978, 0.5019, 0.9998], ["Ga", 0.1604, 0.8301, 0.9986], ["Ga", 0.9996, 0.001, 0.9987], ["Ga", 0.1661, 0.3324, 0.0007], ["Ga", 0.3325, 0.6686, 0.0027], ["Ga", 0.332, 0.1664, 0.999], ["Ga", 0.497, 0.4979, 0.0022], ["Ga", 0.6669, 0.8359, 0.0015], ["Ga", 0.4981, 0.0012, 0.0002], ["Ga", 0.6626, 0.3307, 0.9973], ["Ga", 0.8316, 0.6715, 1.0], ["Ga", 0.833, 0.1678, 0.0008], ["N", 0.1638, 0.6662, 0.0143], ["N", 0.3299, 0.9975, 0.0128], ["N", 0.1671, 0.1678, 0.0132], ["N", 0.3318, 0.4998, 0.0145], ["N", 0.5, 0.8357, 0.0139], ["N", 0.4991, 0.3325, 0.0136], ["N", 0.6635, 0.6677, 0.0142], ["N", 0.8331, 0.0014, 0.0138], ["N", 0.6658, 0.1674, 0.0136], ["N", 0.8292, 0.5004, 0.0116], ["N", 0.997, 0.8342, 0.0143], ["N", 0.9986, 0.334, 0.0134], ["Ga", 0.1657, 0.6671, 0.0552], ["Ga", 0.3323, 0.9992, 0.0544], ["Ga", 0.1669, 0.1664, 0.0546], ["Ga", 0.333, 0.4996, 0.0556], ["Ga", 0.5005, 0.8342, 0.0554], ["Ga", 0.5001, 0.3325, 0.0548], ["Ga", 0.6669, 0.667, 0.0554], ["Ga", 0.8343, 0.0004, 0.055], ["Ga", 0.6665, 0.1671, 0.0548], ["Ga", 0.8323, 0.4997, 0.0541], ["Ga", 0.9999, 0.8336, 0.0549], ["Ga", 0.9999, 0.3335, 0.055], ["N", 0.0, 0.5, 0.0687], ["N", 0.1667, 0.8333, 0.0687], ["N", 0.0, 0.0, 0.0687], ["N", 0.1667, 0.3333, 0.0687], ["N", 0.3333, 0.6667, 0.0687], ["N", 0.3333, 0.1667, 0.0687], ["N", 0.5, 0.5, 0.0687], ["N", 0.6667, 0.8333, 0.0687], ["N", 0.5, 0.0, 0.0687], ["N", 0.6667, 0.3333, 0.0687], ["N", 0.8333, 0.6667, 0.0687], ["N", 0.8333, 0.1667, 0.0687], ["Ga", 0.0, 0.5, 0.1102], ["Ga", 0.1667, 0.8333, 0.1102], ["Ga", 0.0, 0.0, 0.1102], ["Ga", 0.1667, 0.3333, 0.1102], ["Ga", 0.3333, 0.6667, 0.1102], ["Ga", 0.3333, 0.1667, 0.1102], ["Ga", 0.5, 0.5, 0.1102], ["Ga", 0.6667, 0.8333, 0.1102], ["Ga", 0.5, 0.0, 0.1102], ["Ga", 0.6667, 0.3333, 0.1102], ["Ga", 0.8333, 0.6667, 0.1102], ["Ga", 0.8333, 0.1667, 0.1102], ["N", 0.1667, 0.6667, 0.1238], ["N", 0.3333, 1.0, 0.1238], ["N", 0.1667, 0.1667, 0.1238], ["N", 0.3333, 0.5, 0.1238], ["N", 0.5, 0.8333, 0.1238], ["N", 0.5, 0.3333, 0.1238], ["N", 0.6667, 0.6667, 0.1238], ["N", 0.8333, 1.0, 0.1238], ["N", 0.6667, 0.1667, 0.1238], ["N", 0.8333, 0.5, 0.1238], ["N", 0.0, 0.8333, 0.1238], ["N", 1.0, 0.3333, 0.1238], ["Ga", 0.1667, 0.6667, 0.1653], ["Ga", 0.3333, 1.0, 0.1653], ["Ga", 0.1667, 0.1667, 0.1653], ["Ga", 0.3333, 0.5, 0.1653], ["Ga", 0.5, 0.8333, 0.1653], ["Ga", 0.5, 0.3333, 0.1653], ["Ga", 0.6667, 0.6667, 0.1653], ["Ga", 0.8333, 1.0, 0.1653], ["Ga", 0.6667, 0.1667, 0.1653], ["Ga", 0.8333, 0.5, 0.1653], ["Ga", 0.0, 0.8333, 0.1653], ["Ga", 1.0, 0.3333, 0.1653], ["N", 0.0, 0.5, 0.1789], ["N", 0.1667, 0.8333, 0.1789], ["N", 0.0, 0.0, 0.1789], ["N", 0.1667, 0.3333, 0.1789], ["N", 0.3333, 0.6667, 0.1789], ["N", 0.3333, 0.1667, 0.1789], ["N", 0.5, 0.5, 0.1789], ["N", 0.6667, 0.8333, 0.1789], ["N", 0.5, 0.0, 0.1789], ["N", 0.6667, 0.3333, 0.1789], ["N", 0.8333, 0.6667, 0.1789], ["N", 0.8333, 0.1667, 0.1789], ["Ga", 0.0, 0.5, 0.2204], ["Ga", 0.1667, 0.8333, 0.2204], ["Ga", 0.0, 0.0, 0.2204], ["Ga", 0.1667, 0.3333, 0.2204], ["Ga", 0.3333, 0.6667, 0.2204], ["Ga", 0.3333, 0.1667, 0.2204], ["Ga", 0.5, 0.5, 0.2204], ["Ga", 0.6667, 0.8333, 0.2204], ["Ga", 0.5, 0.0, 0.2204], ["Ga", 0.6667, 0.3333, 0.2204], ["Ga", 0.8333, 0.6667, 0.2204], ["Ga", 0.8333, 0.1667, 0.2204], ["N", 0.1667, 0.6667, 0.234], ["N", 0.3333, 1.0, 0.234], ["N", 0.1667, 0.1667, 0.234], ["N", 0.3333, 0.5, 0.234], ["N", 0.5, 0.8333, 0.234], ["N", 0.5, 0.3333, 0.234], ["N", 0.6667, 0.6667, 0.234], ["N", 0.8333, 1.0, 0.234], ["N", 0.6667, 0.1667, 0.234], ["N", 0.8333, 0.5, 0.234], ["N", 0.0, 0.8333, 0.234], ["N", 1.0, 0.3333, 0.234], ["H", 0.3333, 1.0, 0.2557], ["H", 0.1667, 0.1667, 0.2557], ["H", 0.3333, 0.5, 0.2557], ["H", 0.5, 0.8333, 0.2557], ["H", 0.6667, 0.6667, 0.2557], ["H", 0.6667, 0.1667, 0.2557], ["H", 0.8333, 0.5, 0.2557], ["H", 0.0, 0.8333, 0.2557], ["H", 1.0, 0.3333, 0.2557], ["O", 0.2158, 0.9243, 0.8531], ["Ta", 0.0561, 0.678, 0.6559], ["Ta", 0.3315, 0.5981, 0.778], ["O", 0.4442, 0.0075, 0.7442], ["Ta", 0.1363, 0.5619, 0.7175], ["O", 0.947, 0.2121, 0.6888], ["O", 0.4702, 0.2239, 0.7686], ["O", 0.5122, 0.5166, 0.9625], ["O", 0.2455, 0.1329, 0.8032], ["O", 0.5861, 0.8835, 0.8458], ["O", 0.1848, 0.3086, 0.6362], ["Ta", 0.4775, 0.9045, 0.7122], ["O", 0.2188, 0.5371, 0.9057], ["O", 0.514, 0.0946, 0.8647], ["Ta", 0.4501, 0.18, 0.7262], ["Ga", 0.0069, 0.8528, 0.9462], ["Ta", 0.815, 0.755, 0.8126], ["O", 0.4445, 0.0234, 0.69], ["O", 0.9946, 0.9138, 0.815], ["Ta", 0.6416, 0.0158, 0.875], ["O", 0.9478, 0.4314, 0.7061], ["O", 0.5169, 0.2818, 0.9024], ["O", 0.3587, 0.1877, 0.6337], ["O", 0.1795, 0.3609, 0.9614], ["O", 0.4687, 0.2631, 0.6831], ["Ta", 0.4837, 0.6623, 0.6554], ["O", 0.6501, 0.2602, 0.7229], ["O", 0.3304, 0.0117, 0.9159], ["O", 0.6298, 0.1154, 0.9135], ["O", 0.2044, 0.2286, 0.6831], ["O", 0.8103, 0.7038, 0.9613], ["O", 0.6639, 0.0132, 0.7155], ["O", 0.8918, 0.1666, 0.6325], ["Ta", 0.1836, 0.9539, 0.8148], ["O", 0.7255, 0.9595, 0.9045], ["O", 0.1255, 0.175, 0.7503], ["O", 0.0134, 0.4906, 0.9604], ["O", 0.4341, 0.8548, 0.8898], ["O", 0.3428, 0.6522, 0.6334], ["O", 0.3941, 0.3261, 0.7333], ["Ta", 0.6363, 0.6614, 0.9412], ["O", 0.5172, 0.0062, 0.9601], ["O", 0.423, 0.6334, 0.8142], ["Ga", 0.5352, 0.1519, 0.7971], ["Ga", 0.3259, 0.8691, 0.7698], ["O", 0.4346, 0.3192, 0.8458], ["O", 0.8823, 0.4199, 0.7919], ["O", 0.7836, 0.1576, 0.8539], ["Ta", 0.8383, 0.2627, 0.817], ["O", 0.3319, 0.4063, 0.7923], ["O", 0.8146, 0.7411, 0.8545], ["O", 0.9541, 0.8093, 0.9092], ["Ta", 0.8474, 0.6597, 0.8855], ["O", 0.822, 0.1449, 0.961], ["O", 0.6475, 0.2793, 0.8247], ["O", 0.8757, 0.2163, 0.7452], ["Ta", 0.1756, 0.5098, 0.9455], ["O", 0.3045, 0.7391, 0.7358], ["O", 0.1744, 0.8269, 0.6333], ["O", 0.0011, 0.9992, 0.9607], ["O", 0.003, 0.9999, 0.6347], ["Ta", 0.5739, 0.2977, 0.8635], ["O", 0.1774, 0.6242, 0.7952], ["Ga", 0.5954, 0.8973, 0.8064], ["Ta", 0.0162, 0.1639, 0.6585], ["O", 0.161, 0.4552, 0.7564], ["O", 0.9942, 0.515, 0.6342], ["O", 0.9813, 0.7465, 0.6837], ["O", 0.8818, 0.6993, 0.6351], ["O", 0.6431, 0.7865, 0.6356], ["O", 0.6909, 0.5915, 0.9103], ["O", 0.7155, 0.2003, 0.6728], ["Ta", 0.3849, 0.6606, 0.8856], ["O", 0.3786, 0.9837, 0.8042], ["O", 0.5098, 0.6829, 0.9154], ["O", 0.6346, 0.563, 0.8169], ["O", 0.4538, 0.8107, 0.7798], ["O", 0.2312, 0.4733, 0.7047], ["O", 0.4501, 0.6001, 0.7489], ["Ta", 0.0742, 0.5951, 0.8501], ["O", 0.1758, 0.6692, 0.6836], ["O", 0.6717, 0.0921, 0.7981], ["O", 0.9778, 0.4067, 0.8432], ["O", 0.6437, 0.3251, 0.6323], ["Ga", 0.0348, 0.267, 0.7641], ["O", 0.0102, 0.6816, 0.8253], ["Ta", 0.3636, 0.3235, 0.6589], ["O", 0.0057, 0.6237, 0.8837], ["Ga", 0.3051, 0.2492, 0.7711], ["O", 0.4795, 0.7661, 0.6867], ["O", 0.8595, 0.6724, 0.7823], ["O", 0.9668, 0.2246, 0.8006], ["Ga", 0.3873, 0.479, 0.7194], ["O", 0.9765, 0.9986, 0.6871], ["Ta", 0.555, 0.1722, 0.6567], ["Ta", 0.454, 0.487, 0.8266], ["O", 0.723, 0.8409, 0.799], ["O", 0.4694, 0.4874, 0.6327], ["O", 0.4383, 0.5523, 0.8637], ["Ga", 0.3383, 0.9557, 0.8813], ["O", 0.7415, 0.4617, 0.869], ["O", 0.1485, 0.8372, 0.7802], ["O", 0.5086, 0.0221, 0.6327], ["O", 0.263, 0.6626, 0.8548], ["Ga", 0.9414, 0.8536, 0.6609], ["Ta", 0.4848, 0.166, 0.9357], ["Ta", 0.6775, 0.0131, 0.9406], ["O", 0.1177, 0.7951, 0.9616], ["Ga", 0.1212, 0.0966, 0.7142], ["O", 0.638, 0.2963, 0.9594], ["Ta", 0.9993, 0.614, 0.7826], ["Ta", 0.8078, 0.2392, 0.7112], ["O", 0.4632, 0.5086, 0.6825], ["O", 0.6555, 0.8382, 0.9601], ["O", 0.0319, 0.6136, 0.7449], ["O", 0.3184, 0.6593, 0.9633], ["O", 0.2537, 0.0513, 0.7214], ["O", 0.3562, 0.1681, 0.9608]]}, "structure_after_r2scan": {"lattice_angstrom": [[9.567, 5.524, 0.0], [-9.567, 5.524, 0.0], [0.0, 0.0, 47.125]], "sites_fractional": [["Ga", 0.9988, 0.4978, 0.5956], ["Ga", 0.1702, 0.8331, 0.5945], ["Ga", 0.0002, 0.9962, 0.5952], ["Ga", 0.1695, 0.3312, 0.5964], ["Ga", 0.3325, 0.6635, 0.5942], ["Ga", 0.3356, 0.165, 0.594], ["Ga", 0.4997, 0.4957, 0.5935], ["Ga", 0.6658, 0.8275, 0.5962], ["Ga", 0.5028, 0.9998, 0.5948], ["Ga", 0.6677, 0.3326, 0.595], ["Ga", 0.8388, 0.6679, 0.5971], ["Ga", 0.8388, 0.1651, 0.5958], ["N", 0.1673, 0.6645, 0.5816], ["N", 0.3358, 0.9992, 0.5813], ["N", 0.1666, 0.1641, 0.582], ["N", 0.3323, 0.4967, 0.5812], ["N", 0.5015, 0.8314, 0.5822], ["N", 0.5009, 0.3313, 0.5806], ["N", 0.6695, 0.6635, 0.5824], ["N", 0.8315, 0.9939, 0.5823], ["N", 0.6728, 0.1665, 0.5821], ["N", 0.8334, 0.5, 0.5821], ["N", 0.0035, 0.8333, 0.5815], ["N", 0.0046, 0.334, 0.5824], ["Ga", 0.1665, 0.6662, 0.5403], ["Ga", 0.3335, 0.9998, 0.5401], ["Ga", 0.1664, 0.1665, 0.5405], ["Ga", 0.3325, 0.499, 0.5401], ["Ga", 0.5006, 0.8333, 0.5405], ["Ga", 0.5004, 0.3332, 0.5398], ["Ga", 0.6679, 0.6666, 0.5407], ["Ga", 0.8328, 0.999, 0.5407], ["Ga", 0.668, 0.167, 0.5406], ["Ga", 0.8333, 0.5005, 0.5407], ["Ga", 0.0002, 0.8332, 0.5404], ["Ga", 0.001, 0.3339, 0.5407], ["N", 0.0, 0.5, 0.5267], ["N", 0.1667, 0.8333, 0.5267], ["N", 0.0, 0.0, 0.5267], ["N", 0.1667, 0.3333, 0.5267], ["N", 0.3333, 0.6667, 0.5267], ["N", 0.3333, 0.1667, 0.5267], ["N", 0.5, 0.5, 0.5267], ["N", 0.6667, 0.8333, 0.5267], ["N", 0.5, 0.0, 0.5267], ["N", 0.6667, 0.3333, 0.5267], ["N", 0.8333, 0.6667, 0.5267], ["N", 0.8333, 0.1667, 0.5267], ["Ga", 0.0, 0.5, 0.4852], ["Ga", 0.1667, 0.8333, 0.4852], ["Ga", 0.0, 0.0, 0.4852], ["Ga", 0.1667, 0.3333, 0.4852], ["Ga", 0.3333, 0.6667, 0.4852], ["Ga", 0.3333, 0.1667, 0.4852], ["Ga", 0.5, 0.5, 0.4852], ["Ga", 0.6667, 0.8333, 0.4852], ["Ga", 0.5, 0.0, 0.4852], ["Ga", 0.6667, 0.3333, 0.4852], ["Ga", 0.8333, 0.6667, 0.4852], ["Ga", 0.8333, 0.1667, 0.4852], ["N", 0.1667, 0.6667, 0.4716], ["N", 0.3333, 1.0, 0.4716], ["N", 0.1667, 0.1667, 0.4716], ["N", 0.3333, 0.5, 0.4716], ["N", 0.5, 0.8333, 0.4716], ["N", 0.5, 0.3333, 0.4716], ["N", 0.6667, 0.6667, 0.4716], ["N", 0.8333, 1.0, 0.4716], ["N", 0.6667, 0.1667, 0.4716], ["N", 0.8333, 0.5, 0.4716], ["N", 0.0, 0.8333, 0.4716], ["N", 1.0, 0.3333, 0.4716], ["Ga", 0.1667, 0.6667, 0.43], ["Ga", 0.3333, 1.0, 0.43], ["Ga", 0.1667, 0.1667, 0.43], ["Ga", 0.3333, 0.5, 0.43], ["Ga", 0.5, 0.8333, 0.43], ["Ga", 0.5, 0.3333, 0.43], ["Ga", 0.6667, 0.6667, 0.43], ["Ga", 0.8333, 1.0, 0.43], ["Ga", 0.6667, 0.1667, 0.43], ["Ga", 0.8333, 0.5, 0.43], ["Ga", 0.0, 0.8333, 0.43], ["Ga", 1.0, 0.3333, 0.43], ["N", 0.0, 0.5, 0.4165], ["N", 0.1667, 0.8333, 0.4165], ["N", 0.0, 0.0, 0.4165], ["N", 0.1667, 0.3333, 0.4165], ["N", 0.3333, 0.6667, 0.4165], ["N", 0.3333, 0.1667, 0.4165], ["N", 0.5, 0.5, 0.4165], ["N", 0.6667, 0.8333, 0.4165], ["N", 0.5, 0.0, 0.4165], ["N", 0.6667, 0.3333, 0.4165], ["N", 0.8333, 0.6667, 0.4165], ["N", 0.8333, 0.1667, 0.4165], ["Ga", 0.0, 0.5, 0.3749], ["Ga", 0.1667, 0.8333, 0.3749], ["Ga", 0.0, 0.0, 0.3749], ["Ga", 0.1667, 0.3333, 0.3749], ["Ga", 0.3333, 0.6667, 0.3749], ["Ga", 0.3333, 0.1667, 0.3749], ["Ga", 0.5, 0.5, 0.3749], ["Ga", 0.6667, 0.8333, 0.3749], ["Ga", 0.5, 0.0, 0.3749], ["Ga", 0.6667, 0.3333, 0.3749], ["Ga", 0.8333, 0.6667, 0.3749], ["Ga", 0.8333, 0.1667, 0.3749], ["N", 0.1667, 0.6667, 0.3614], ["N", 0.3333, 1.0, 0.3614], ["N", 0.1667, 0.1667, 0.3614], ["N", 0.3333, 0.5, 0.3614], ["N", 0.5, 0.8333, 0.3614], ["N", 0.5, 0.3333, 0.3614], ["N", 0.6667, 0.6667, 0.3614], ["N", 0.8333, 1.0, 0.3614], ["N", 0.6667, 0.1667, 0.3614], ["N", 0.8333, 0.5, 0.3614], ["N", 0.0, 0.8333, 0.3614], ["N", 1.0, 0.3333, 0.3614], ["H", 0.3333, 1.0, 0.3397], ["H", 0.1667, 0.1667, 0.3397], ["H", 0.3333, 0.5, 0.3397], ["H", 0.5, 0.8333, 0.3397], ["H", 0.6667, 0.6667, 0.3397], ["H", 0.6667, 0.1667, 0.3397], ["H", 0.8333, 0.5, 0.3397], ["H", 0.0, 0.8333, 0.3397], ["H", 1.0, 0.3333, 0.3397], ["Ga", 0.9982, 0.5032, 0.9998], ["Ga", 0.16, 0.8318, 0.9984], ["Ga", 0.0002, 0.0033, 0.9993], ["Ga", 0.1665, 0.334, 0.0004], ["Ga", 0.3318, 0.6695, 0.0025], ["Ga", 0.333, 0.1682, 0.999], ["Ga", 0.4974, 0.5, 0.0022], ["Ga", 0.6674, 0.8381, 0.0015], ["Ga", 0.4986, 0.0027, 0.9999], ["Ga", 0.6633, 0.3325, 0.9975], ["Ga", 0.8314, 0.6731, 0.0], ["Ga", 0.8332, 0.1692, 0.0007], ["N", 0.1638, 0.6681, 0.0141], ["N", 0.3304, 0.9989, 0.0126], ["N", 0.1684, 0.1699, 0.0132], ["N", 0.3319, 0.5013, 0.0144], ["N", 0.4997, 0.8368, 0.0137], ["N", 0.5, 0.3348, 0.0136], ["N", 0.6638, 0.6698, 0.0143], ["N", 0.8332, 0.0031, 0.0139], ["N", 0.6662, 0.1689, 0.0135], ["N", 0.8299, 0.5023, 0.0116], ["N", 0.997, 0.8355, 0.0143], ["N", 0.9991, 0.3354, 0.0133], ["Ga", 0.1656, 0.6673, 0.0551], ["Ga", 0.3324, 0.9994, 0.0543], ["Ga", 0.1672, 0.1669, 0.0547], ["Ga", 0.3329, 0.4997, 0.0555], ["Ga", 0.5002, 0.8344, 0.0553], ["Ga", 0.5002, 0.3328, 0.0548], ["Ga", 0.6669, 0.6673, 0.0555], ["Ga", 0.8341, 0.0006, 0.0551], ["Ga", 0.6666, 0.1672, 0.0548], ["Ga", 0.8324, 0.5001, 0.0541], ["Ga", 0.9999, 0.8338, 0.0549], ["Ga", 1.0, 0.3337, 0.0549], ["N", 0.0, 0.5, 0.0687], ["N", 0.1667, 0.8333, 0.0687], ["N", 0.0, 0.0, 0.0687], ["N", 0.1667, 0.3333, 0.0687], ["N", 0.3333, 0.6667, 0.0687], ["N", 0.3333, 0.1667, 0.0687], ["N", 0.5, 0.5, 0.0687], ["N", 0.6667, 0.8333, 0.0687], ["N", 0.5, 0.0, 0.0687], ["N", 0.6667, 0.3333, 0.0687], ["N", 0.8333, 0.6667, 0.0687], ["N", 0.8333, 0.1667, 0.0687], ["Ga", 0.0, 0.5, 0.1102], ["Ga", 0.1667, 0.8333, 0.1102], ["Ga", 0.0, 0.0, 0.1102], ["Ga", 0.1667, 0.3333, 0.1102], ["Ga", 0.3333, 0.6667, 0.1102], ["Ga", 0.3333, 0.1667, 0.1102], ["Ga", 0.5, 0.5, 0.1102], ["Ga", 0.6667, 0.8333, 0.1102], ["Ga", 0.5, 0.0, 0.1102], ["Ga", 0.6667, 0.3333, 0.1102], ["Ga", 0.8333, 0.6667, 0.1102], ["Ga", 0.8333, 0.1667, 0.1102], ["N", 0.1667, 0.6667, 0.1238], ["N", 0.3333, 1.0, 0.1238], ["N", 0.1667, 0.1667, 0.1238], ["N", 0.3333, 0.5, 0.1238], ["N", 0.5, 0.8333, 0.1238], ["N", 0.5, 0.3333, 0.1238], ["N", 0.6667, 0.6667, 0.1238], ["N", 0.8333, 1.0, 0.1238], ["N", 0.6667, 0.1667, 0.1238], ["N", 0.8333, 0.5, 0.1238], ["N", 0.0, 0.8333, 0.1238], ["N", 1.0, 0.3333, 0.1238], ["Ga", 0.1667, 0.6667, 0.1653], ["Ga", 0.3333, 1.0, 0.1653], ["Ga", 0.1667, 0.1667, 0.1653], ["Ga", 0.3333, 0.5, 0.1653], ["Ga", 0.5, 0.8333, 0.1653], ["Ga", 0.5, 0.3333, 0.1653], ["Ga", 0.6667, 0.6667, 0.1653], ["Ga", 0.8333, 1.0, 0.1653], ["Ga", 0.6667, 0.1667, 0.1653], ["Ga", 0.8333, 0.5, 0.1653], ["Ga", 0.0, 0.8333, 0.1653], ["Ga", 1.0, 0.3333, 0.1653], ["N", 0.0, 0.5, 0.1789], ["N", 0.1667, 0.8333, 0.1789], ["N", 0.0, 0.0, 0.1789], ["N", 0.1667, 0.3333, 0.1789], ["N", 0.3333, 0.6667, 0.1789], ["N", 0.3333, 0.1667, 0.1789], ["N", 0.5, 0.5, 0.1789], ["N", 0.6667, 0.8333, 0.1789], ["N", 0.5, 0.0, 0.1789], ["N", 0.6667, 0.3333, 0.1789], ["N", 0.8333, 0.6667, 0.1789], ["N", 0.8333, 0.1667, 0.1789], ["Ga", 0.0, 0.5, 0.2204], ["Ga", 0.1667, 0.8333, 0.2204], ["Ga", 0.0, 0.0, 0.2204], ["Ga", 0.1667, 0.3333, 0.2204], ["Ga", 0.3333, 0.6667, 0.2204], ["Ga", 0.3333, 0.1667, 0.2204], ["Ga", 0.5, 0.5, 0.2204], ["Ga", 0.6667, 0.8333, 0.2204], ["Ga", 0.5, 0.0, 0.2204], ["Ga", 0.6667, 0.3333, 0.2204], ["Ga", 0.8333, 0.6667, 0.2204], ["Ga", 0.8333, 0.1667, 0.2204], ["N", 0.1667, 0.6667, 0.234], ["N", 0.3333, 1.0, 0.234], ["N", 0.1667, 0.1667, 0.234], ["N", 0.3333, 0.5, 0.234], ["N", 0.5, 0.8333, 0.234], ["N", 0.5, 0.3333, 0.234], ["N", 0.6667, 0.6667, 0.234], ["N", 0.8333, 1.0, 0.234], ["N", 0.6667, 0.1667, 0.234], ["N", 0.8333, 0.5, 0.234], ["N", 0.0, 0.8333, 0.234], ["N", 1.0, 0.3333, 0.234], ["H", 0.3333, 1.0, 0.2557], ["H", 0.1667, 0.1667, 0.2557], ["H", 0.3333, 0.5, 0.2557], ["H", 0.5, 0.8333, 0.2557], ["H", 0.6667, 0.6667, 0.2557], ["H", 0.6667, 0.1667, 0.2557], ["H", 0.8333, 0.5, 0.2557], ["H", 0.0, 0.8333, 0.2557], ["H", 1.0, 0.3333, 0.2557], ["O", 0.2168, 0.9332, 0.8546], ["Ta", 0.0535, 0.6739, 0.656], ["Ta", 0.343, 0.6128, 0.7735], ["O", 0.4248, 0.9931, 0.7446], ["Ta", 0.1298, 0.553, 0.7178], ["O", 0.9445, 0.2065, 0.6897], ["O", 0.4647, 0.2168, 0.7687], ["O", 0.511, 0.5227, 0.9627], ["O", 0.2538, 0.1471, 0.8052], ["O", 0.6026, 0.9088, 0.8432], ["O", 0.1833, 0.3066, 0.6364], ["Ta", 0.4738, 0.8938, 0.7146], ["O", 0.2176, 0.5453, 0.905], ["O", 0.5202, 0.11, 0.864], ["Ta", 0.4426, 0.1686, 0.7261], ["Ga", 0.0035, 0.8575, 0.9464], ["Ta", 0.8185, 0.7712, 0.8121], ["O", 0.4439, 0.0156, 0.6917], ["O", 0.9973, 0.9304, 0.8179], ["Ta", 0.6494, 0.0315, 0.8738], ["O", 0.9387, 0.4213, 0.7089], ["O", 0.5194, 0.292, 0.9022], ["O", 0.3539, 0.1823, 0.6333], ["O", 0.1787, 0.3623, 0.9611], ["O", 0.4638, 0.2542, 0.6829], ["Ta", 0.4835, 0.6607, 0.6553], ["O", 0.6433, 0.2465, 0.7239], ["O", 0.3378, 0.0181, 0.9161], ["O", 0.634, 0.1261, 0.9134], ["O", 0.2016, 0.2238, 0.683], ["O", 0.8084, 0.7065, 0.9615], ["O", 0.6604, 0.0039, 0.718], ["O", 0.8903, 0.1652, 0.6328], ["Ta", 0.1836, 0.9663, 0.8162], ["O", 0.7293, 0.9708, 0.9033], ["O", 0.1288, 0.1803, 0.7513], ["O", 0.0138, 0.4944, 0.9604], ["O", 0.4446, 0.8685, 0.8882], ["O", 0.342, 0.6495, 0.6335], ["O", 0.3952, 0.3217, 0.7331], ["Ta", 0.635, 0.6674, 0.9415], ["O", 0.5199, 0.0111, 0.9599], ["O", 0.4223, 0.647, 0.8111], ["Ga", 0.5375, 0.1603, 0.7982], ["Ga", 0.3272, 0.8716, 0.775], ["O", 0.4434, 0.3415, 0.8458], ["O", 0.9024, 0.4492, 0.7924], ["O", 0.7914, 0.1823, 0.8544], ["Ta", 0.8454, 0.2875, 0.8177], ["O", 0.3385, 0.4149, 0.791], ["O", 0.811, 0.752, 0.8541], ["O", 0.9414, 0.8241, 0.9097], ["Ta", 0.8423, 0.6734, 0.8858], ["O", 0.8229, 0.149, 0.9609], ["O", 0.6542, 0.2974, 0.8241], ["O", 0.8771, 0.2086, 0.7465], ["Ta", 0.1735, 0.5103, 0.9451], ["O", 0.3103, 0.7178, 0.7353], ["O", 0.1737, 0.8225, 0.6337], ["O", 0.0018, 0.0052, 0.9613], ["O", 1.0, 0.9963, 0.6351], ["Ta", 0.5782, 0.3137, 0.8634], ["O", 0.2089, 0.6787, 0.7888], ["Ga", 0.6095, 0.92, 0.8038], ["Ta", 0.0136, 0.1601, 0.6589], ["O", 0.1571, 0.4627, 0.759], ["O", 0.9899, 0.5113, 0.6342], ["O", 0.9803, 0.7434, 0.6839], ["O", 0.8794, 0.6967, 0.6354], ["O", 0.6438, 0.785, 0.6356], ["O", 0.6836, 0.5956, 0.91], ["O", 0.7128, 0.1893, 0.6738], ["Ta", 0.3855, 0.6709, 0.8857], ["O", 0.3851, 0.99, 0.8073], ["O", 0.5074, 0.6908, 0.9159], ["O", 0.6371, 0.5824, 0.8152], ["O", 0.4775, 0.8304, 0.7756], ["O", 0.2189, 0.4547, 0.7072], ["O", 0.4614, 0.5991, 0.7469], ["Ta", 0.0757, 0.6162, 0.8528], ["O", 0.1695, 0.6571, 0.6837], ["O", 0.6819, 0.114, 0.7974], ["O", 0.9827, 0.4298, 0.8443], ["O", 0.6405, 0.3151, 0.6332], ["Ga", 0.0377, 0.271, 0.7657], ["O", 0.0273, 0.7008, 0.8247], ["Ta", 0.3608, 0.3178, 0.6585], ["O", 0.0047, 0.6448, 0.8862], ["Ga", 0.3101, 0.2536, 0.7714], ["O", 0.4798, 0.7643, 0.6865], ["O", 0.8708, 0.6955, 0.7817], ["O", 0.9712, 0.2426, 0.8023], ["Ga", 0.385, 0.4712, 0.7188], ["O", 0.9728, 0.9952, 0.6874], ["Ta", 0.5527, 0.1626, 0.6579], ["Ta", 0.4557, 0.5036, 0.8249], ["O", 0.7356, 0.8616, 0.7969], ["O", 0.4699, 0.4839, 0.6327], ["O", 0.442, 0.5723, 0.8621], ["Ga", 0.3481, 0.9698, 0.8809], ["O", 0.7468, 0.4763, 0.8688], ["O", 0.1499, 0.8652, 0.7803], ["O", 0.5038, 0.014, 0.6333], ["O", 0.2637, 0.6775, 0.855], ["Ga", 0.9372, 0.8494, 0.6615], ["Ta", 0.4895, 0.1752, 0.9353], ["Ta", 0.6793, 0.0196, 0.94], ["O", 0.1166, 0.801, 0.9612], ["Ga", 0.1165, 0.0976, 0.7149], ["O", 0.6422, 0.3033, 0.9594], ["Ta", 0.0119, 0.6409, 0.7807], ["Ta", 0.8022, 0.2263, 0.7128], ["O", 0.4552, 0.5022, 0.6821], ["O", 0.6567, 0.8445, 0.9602], ["O", 0.0366, 0.6298, 0.7429], ["O", 0.3152, 0.6583, 0.9633], ["O", 0.2462, 0.0485, 0.7209], ["O", 0.3601, 0.1738, 0.9608]]}, "definitions": "The barrier for holes is the channel's valence edge less the insulator's, and that for electrons is the insulator's conduction edge less the channel's. By our own rule, the glass's valence edge passes over one filled level for every 20 anions, which in oxides usually puts it 0.2 to 0.7 eV under the highest, and with nitrogen can put it further. Its conduction edge passes over up to as many empty levels that are spread over fewer than ten atoms.", "run_times": ["r²SCAN and HSE06 on the channel's crystal (4 atoms): 11 s on 16 vCPUs (Intel Xeon).", "melt, quench and vibrations of the glass with PET-MAD, 6 runs (96 atoms): 1,334 to 1,470 s each on 4 vCPUs (AMD EPYC).", "r²SCAN relaxation of the glass in the DFT code, 6 runs (96 atoms): 262 to 1,346 s each on 16 vCPUs (Intel Xeon).", "levels of the glass in the DFT code, once with HSE06 and twice with dielectric-dependent PBE0, 6 runs (96 atoms): 199 to 404 s each on 16 vCPUs (AMD EPYC).", "melt and quench of the insulator on the channel with PET-MAD, 10 runs (286 atoms): 1,028 to 1,871 s each on 16 vCPUs (AMD EPYC, Intel Xeon).", "r²SCAN relaxation of the stack in the DFT code, 10 runs (376 atoms): 336 to 898 s each on 16 vCPUs (AMD EPYC, Intel Xeon)."]}